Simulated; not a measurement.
{"formula": "GaAl4Sb5", "space_group": "Imm2", "property": "point defect", "of": {"defect": "Sb on Al's site", "site": ["Al", "4d", 0, 0.4004, 0.0001]}, "method": {"name": "r²SCAN+rVV10 supercell at one k-point, searched from several starting structures in PBEsol, corrected for its size, and set against HSE06's band edges", "program": "VASP 6.6.1, with our DFT code for the band edges and the permittivity, and pydefect 0.10.1 for the correction", "known_error": "This sort of defect wasn't checked systematically, but donors' levels deeper than 0.1 eV were 0.4 eV from measured ones on average, and anion vacancies' 0.6 eV; formation energies were 0.5 eV off for Schottky and Frenkel pairs, nearly all in halides, and a like calculation of neutral oxygen vacancies was 0.8 eV off."}, "notes": ["Charges from +2 to −4 were calculated, in a supercell of 50 atoms whose images lie 10.7 Å apart. There, at one mean-value k-point, away from Γ, VASP relaxed 25 defect structures with PBEsol, and then, with r²SCAN+rVV10, the best at each charge that the defect held. A relaxation stops, often at its first step in the second functional, once it is predicted to gain under 4 meV more in the first or 8 meV in the second, and that gain is counted. One that runs out of steps may have up to 50 meV left. The size correction (after Kumagai and Oba) uses a static permittivity of 12.2 to 12.3 by axis. Of two sites it is on the one that is lowest at a charge of +2, by 0.03 eV in PBEsol. Its other charges were started only there, and on another site its levels may differ.", "The remaining notes are on the crystal's structure and ground state.", "The gap in r²SCAN+rVV10 is typically 20 to 30% too narrow, by our tests.", "With spin–orbit coupling a gap in r²SCAN+rVV10 is usually too narrow, so it needn't be nearer the real one than the gap without."], "caution": "Some of these results are doubtful; see the notes after them.", "structure": {"cell": {"a": 4.35, "b": 21.729, "c": 6.142}, "sites": [["Ga", "2a", 0, 0, 0], ["Al", "4d", 0, 0.1996, 0.0005], ["Al", "4d", 0, 0.4004, 0.0001], ["Sb", "2b", 0, 0.5, 0.7476], ["Sb", "4d", 0, 0.0994, 0.7503], ["Sb", "4d", 0, 0.2999, 0.7506]], "relaxed_in": "r²SCAN+rVV10", "starting_structure": "a calculated one from the Materials Project"}, "values": {"host_band_gap_eV": 1.6, "stable_charges": [2, 1, 0, -1, -2], "transition_levels": [{"charges": "+2/+1", "above_valence_band_eV": 0.43, "below_conduction_band_eV": 1.17}, {"charges": "+1/0", "above_valence_band_eV": 0.86, "below_conduction_band_eV": 0.74}, {"charges": "0/-1", "above_valence_band_eV": 1.51, "below_conduction_band_eV": 0.09}, {"charges": "-1/-2", "above_valence_band_eV": 1.59, "below_conduction_band_eV": 0.01}], "formation_energy_with_fermi_level_at_valence_band_top_eV": {"+2": 0.34, "+1": 0.78, "0": 1.64, "-1": 3.15, "-2": 4.74, "-3": 6.97}, "formation_energy_with_fermi_level_in_mid_gap_eV": 1.58, "growth_for_these_energies": {"favours_the_defect": "most", "chemical_potentials_from_elements_at_0_K_eV": {"Sb": 0.0, "Al": -0.47}, "in_equilibrium_with": ["elemental Sb", "solid GaSb from the Materials Project"]}, "opposite_growth": {"chemical_potentials_from_elements_at_0_K_eV": {"Sb": -0.41, "Al": -0.06}, "in_equilibrium_with": ["elemental Ga", "solid AlSb from the Materials Project"], "adds_to_formation_energy_eV": 0.83}, "unpaired_electrons": {"+2": 0, "+1": 1, "0": 0, "-1": 1, "-2": 0}, "capture_of_a_carrier": {"charge_before": 0, "captures": "hole", "zero_phonon_line_eV": 0.86, "relaxation_energy_eV": 0.07, "mean_phonon_energy_meV": null, "huang_rhys_factor": null, "classical_barrier_to_nonradiative_capture_eV": null, "emission_peak_if_radiative_eV": 0.79, "emission_width_at_300_K_eV": 0.14}}, "ground_state": {"method": "r²SCAN+rVV10", "program": "our DFT code", "energy_above_hull_meV_per_atom": 1, "magnetic_order": "none"}, "notes_on_the_results": {"notes": ["Aligned by the mean electrostatic potential, HSE06's valence-band top lies 0.19 eV below r²SCAN+rVV10's, and its conduction-band bottom 0.15 eV above r²SCAN+rVV10's, whose gap is 1.26 eV with the supercell's settings. These values leave out spin–orbit coupling, which narrows the ground state's gap by 0.22 eV. Unless it is said below, a deep level stays put while those edges move, so its depth changes by that edge's shift.", "At a charge of +2, it has 4 Sb at 2.84 Å, where Al had 4 Sb at 2.66 Å. At a charge of +1, with one unpaired electron and 80% of the atoms' spin on five Sb, it has 4 Sb at 2.89 Å, where Al had 4 Sb at 2.66 Å. At a charge of 0, it has 4 Sb at 2.92 to 2.95 Å, where Al had 4 Sb at 2.66 Å. At a charge of −1, with one unpaired electron and 62% of the atoms' spin on three Sb, it has 3 Sb at 2.87 Å and 3 Al at 3.36 to 3.46 Å, where Al had 4 Sb at 2.66 Å (of which 1 Sb is now 3.59 Å away), and lies 1.3 Å off the site. At a charge of −2, it has 1 Al at 2.86 Å and 4 Sb at 2.92 to 3.45 Å, where Al had 4 Sb at 2.66 Å, and lies 1.1 Å off the site, and one Sb atom has moved 1.1 Å away from the defect's site.", "These energies put the crystal 1 meV per atom above its competing phases of other formulas, which is within the functional's error, so it is taken as level with them, which narrows the chemical potentials' range or fixes them.", "At a charge of 0 the defect can capture a hole from the valence-band top, which frees 0.86 eV. The atoms then move, by 1.9 amu^½ Å in mass-weighted distance, and give 0.07 eV to phonons, so the emission peaks at 0.79 eV. They relax too little within the cell for the phonons' energy to be told from noise, but by a classical estimate the band is 0.14 eV wide at half its height at 300 K. As it came, that energy is 25 meV, for a Huang–Rhys factor of 2.9, which is only for information. The two states' parabolas cross 2.2 eV up, which is the classical barrier to capture without light. Any error in HSE06's gap passes into these energies. With so little relaxation the barrier can't be told from noise either. In our tests in GaN, this method's emission peaks were 0.15 to 0.9 eV too low.", "That near the conduction-band bottom, and at so high a charge, (−1/−2) may not lie in the gap at all, given the error of the correction for the cell's size.", "With the Fermi level at the valence-band top, the formation energy is 8.98 eV at a charge of −4. By these runs that charge is never stable, and in a larger cell the defect may not keep it.", "At a charge of −3, where it isn't stable, the last carriers may be the band's own, which only so small a cell holds near the defect. The level (0/−1) lies inside r²SCAN's own conduction band, and would leave the gap if it moved with that edge to HSE06's. The level (−1/−2) lies inside r²SCAN's own conduction band, and would leave the gap if it moved with that edge to HSE06's. The charge −1 is stable by only 0.04 eV, which is within this method's error, so it may not be stable at all. Only the nearest neighbours are listed, so longer bonds may be left out."]}, "run_times": {"this_property": ["Our DFT code, r²SCAN single point, 2 runs (10 atoms): 7 s (36 k-points) and 18 s (200 k-points) on 4 vCPUs (Intel Xeon).", "Our DFT code, r²SCAN single point with band energies, 4 runs (10 atoms): from 9 s (36 k-points, bands at 10 k-points) to 20 s (36 k-points, bands at 62 k-points) on 4 vCPUs, summing to 60 s.", "Our DFT code, HSE06 single point with band energies (10 atoms, 64 k-points, bands at 3 k-points): 2.0 min on 16 vCPUs (AMD EPYC).", "Our DFT code, r²SCAN DFPT Γ-point phonons, permittivity and Born charges with their ground state (10 atoms, 64 k-points, 432-point k-mesh for the density and further k-points of its own for the field's response): 2.0 min on 16 vCPUs (AMD EPYC).", "pydefect, finite-size charge corrections, 28 runs: 2 to 4 s each on 4 vCPUs, summing to 62 s.", "Its runs, timed or not, include those on the perfect crystal, and any on an element, but not those behind its hull of competing phases."]}}